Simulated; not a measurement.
{"property": "XPS core-level shifts at a defect", "host": "zinc-blende GaP", "formula": "GaP", "space_group": "F-43m", "defect": "N on a site of P", "symbol": "N_P(0)", "charge": 0, "series": ["Core-level shifts of the host's atoms around a guest on a site of P in zinc-blende GaP"], "method": "Every value is calculated by DFT, and not measured, in the plane-wave PAW program VASP 6.6.1. The cell has 216 sites, on a lattice from r²SCAN in our DFT code, with one mean-value k-point, a cutoff of 410 eV, a finer grid for the density than usual and the PAW files Ga_GW, N and P_GW. The Ga that gets a hole has Ga_d_GW instead, whose d shell is in the valence, both with the hole and without, but not in the relaxation or the table of atoms. The start is the lowest state of this charge in an earlier search of many sites, shapes and spins, in r²SCAN and HSE06. Its relaxation is in the meta-GGA r²SCAN, as a closed shell. That state's bonds, charges and core levels are used to choose at most three atoms, within 5.5 Å of the defect. On that structure, r²SCAN, the screened hybrid HSE06 and the GGA PBEsol give each one's binding energy as the difference of two total energies (ΔSCF), without and with a whole core hole. Its electron leaves the cell, the valence electrons relax, and the atoms and the other core electrons are held. The hole has no spin, and there is no spin–orbit coupling. Such an energy holds a constant of the PAW file, so only its shift is given, from a reference in the same supercell. Our own code aligns each cell with the perfect one by its far atoms' core levels, and takes out the potential of a charged defect's images, as Kumagai and Oba's point charges (Phys. Rev. B 89, 195205) in the crystal's calculated static permittivity. Bader charges are from critic2, with the smooth valence density summed in the whole density's basins, so they can differ from all-electron ones. The warm-ups start from neutral atoms' density, which in a charged cell draws a harmless warning from VASP's mixer (BRMIX).", "definitions": "A positive shift is to a higher binding energy. It's that between two peaks of one sample, with one Fermi level, in the limit of few defects. A defect that moves the Fermi level also moves all the peaks together, which isn't counted. A charged defect's own potential is counted, with no screening by free carriers or by a nearby defect of the other sign. The initial-state part is from the Kohn–Sham core level in the ground state, and the screening part is the rest, which is negative where the electrons screen the hole better than at the reference. The final state is the one that an SCF with a closed shell reached, and there are no satellites, widths or intensities. Few atoms lie beside a dilute defect, so a shift doesn't show that its peak could be seen. A small v is a vacancy.", "lab_check": "This method missed its lab check, whose mark was a mean miss of 25%. On 36 shifts of a host's atom with one or two known bonds changed, r²SCAN's mean miss was 0.63 eV, or 56% of the measured shifts' mean size (59% in HSE06 and 52% in PBEsol). Of the 34 that were measured at 0.3 eV or more, it gave 33 the right sign and 1 almost no shift, but it gave the smaller shift of Si–H in silicon the wrong sign. All are lines of O, C, Si, Ge or As, so no metal's line was checked, and none was measured at a lone defect in a bulk crystal. They are of the same bond at a surface, at an interface or in a film, where its strain, screening and charge differ. Our shift was too large in 13 of the 14 where our defect was charged (mostly O–H), and too small in 15 of the 22 where it was neutral. On 6 shifts between two forms of a guest, mostly in heavily doped or implanted samples, r²SCAN's mean miss was 2.55 eV (89%), with every sign right. Most of that miss is from two shifts in SiO₂ between forms of opposite charge, which it made about 2.5 times too large.", "known_error": "In our tests in r²SCAN, a cell about twice as large moved 35 shifts at 16 charged defects by a mean 0.02 eV (1.5% of their mean size) and at most 0.08, and 12 shifts at 6 neutral ones by a mean 0.04 eV (6%) and at most 0.15, at a deep defect in silicon. A cutoff of 600 eV with harder PAW files for the light elements moved 20 shifts by a mean 0.01 eV (0.7%). Like atoms' core levels in the perfect cells differ by up to 0.04 eV, and mostly by under 0.01, so a shift of under 0.1 eV means little. Searching 61 defects again, with three times the random moves, found a lower state at 7 of their 183 stable charges (4%).", "notes": ["N's own line isn't given, as this defect is the reference for N's other forms in this crystal.", "With one k-point, atoms that should be alike beside a deep defect in silicon can differ in their places and shifts, and the most shifted of them is the one given. This host has shown the same error.", "In our tests on a few gas molecules, the frozen core of this PAW file for P made P 2p shifts about 8% larger than all-electron ΔSCF's in PySCF."], "lines": [{"line": "Ga 2p", "atom": "Ga2", "which": "the Ga whose bonds the defect changes most, or one of several such, which is on or near a site of its own, 2.1 Å from the nearest part of the defect", "neighbours_in_r²SCAN": "1 N at 2.05 Å and 3 P at 2.40 Å", "Bader_charge_in_r²SCAN_e": 0.97, "against": "the line of Ga in the perfect crystal", "shift_eV": {"r²SCAN": 0.25, "HSE06": 0.27, "PBEsol": 0.22}, "agreement_between_methods": "The three methods agree on the sign. They span 0.05 eV, or 20% of their mean size.", "parts_in_r²SCAN_eV": {"initial_state": 0.1, "screening": 0.15}, "alignment_and_images_included_in_r²SCAN_eV": -0.04, "reference_sites_in_r²SCAN": [{"neighbours": "4 P at 2.36 Å", "Bader_charge_e": 0.8}]}, {"line": "P 2p", "atom": "P21", "which": "of the P at and around the defect, the one with the largest initial-state shift, which is on or near a site of its own, 5.4 Å from the nearest part of the defect", "neighbours_in_r²SCAN": "4 Ga at 2.36 Å", "Bader_charge_in_r²SCAN_e": -0.8, "against": "the line of P in the perfect crystal", "shift_eV": {"r²SCAN": -0.04, "HSE06": -0.05, "PBEsol": -0.04}, "agreement_between_methods": "The three methods agree that it's within 0.1 eV of zero. They span 0.01 eV.", "parts_in_r²SCAN_eV": {"initial_state": -0.04, "screening": 0.0}, "alignment_and_images_included_in_r²SCAN_eV": -0.04, "reference_sites_in_r²SCAN": [{"neighbours": "4 Ga at 2.36 Å", "Bader_charge_e": -0.8}]}], "structure_in_r²SCAN": {"shape": "One N lies on a 4-fold site of P, with 4 Ga at 2.05 to 2.06 Å.", "largest_force_eV_per_Å": 0.02, "triplet_above_the_closed_shell_at_this_structure_and_k_point_eV": 1.98, "primitive_cell_Å": ["2.7260 -2.7260 0.0000", "-2.7260 0.0000 -2.7260", "2.7260 2.7260 0.0000"], "supercell_matrix": [[-3, -6, -3], [-3, 0, 3], [-3, 0, -3]], "nearest_image_Å": 16.4}, "run_times": ["r²SCAN relaxation in VASP, with core levels and a triplet's single point (216 atoms): 1,412 s on 16 vCPUs (AMD EPYC).", "r²SCAN relaxation of the perfect cell in VASP, with core levels (216 atoms): 505 s on 16 vCPUs (AMD EPYC).", "r²SCAN single point in VASP, and its Bader charges in critic2, 2 runs (216 atoms): 823 to 1,510 s each on 16 vCPUs (AMD EPYC).", "r²SCAN single points without a core hole and with each, in VASP, from a semilocal warm-up, 4 runs (216 atoms): 912 to 2,166 s each on 16 vCPUs (AMD EPYC, Intel Xeon).", "HSE06 single point without a core hole, in VASP, from a semilocal warm-up, 4 runs (216 atoms): 1,713 to 2,144 s each on 16 vCPUs (AMD EPYC, Intel Xeon).", "HSE06 single point with a core hole, in VASP, from a semilocal warm-up, 4 runs (216 atoms): 1,334 to 2,900 s each on 16 vCPUs (AMD EPYC).", "PBEsol single points without a core hole and with each, in VASP, from a semilocal warm-up, 4 runs (216 atoms): 366 to 850 s each on 16 vCPUs (AMD EPYC, Intel Xeon).", "PBEsol single point without a core hole, in VASP, from a semilocal warm-up (216 atoms): 176 s on 16 vCPUs (Intel Xeon)."]}